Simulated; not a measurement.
{"formula": "YAg2Sn", "space_group": "Pmmn", "property": "electric field gradients and quadrupole couplings", "method": {"name": "r²SCAN", "program": "dft", "known_error": "In our tests on 74 crystals, 83 quadrupole couplings of various elements lay typically 10% from the measured ones, and within 25% four times in five, though small ones can be far off."}, "notes": ["The gradients are for atoms at rest. Vzz is the tensor's principal value of largest size.", "Spin–orbit coupling is left out, which can move the gradients at and beside Sn. In our tests it moved some heavy elements' by next to nothing, and Bi's in Bi₂Se₃ by over half."], "caution": "Some of these results are doubtful; see the notes after them.", "values": {"sites": {"Y": {"Vzz_1e21_V_per_m2": 2.6, "asymmetry": 0.98}, "Ag": {"Vzz_1e21_V_per_m2": 4.9, "asymmetry": 0.23, "Vzz_axis": "at 81° to its shortest bond (to Sn)"}, "Sn": {"Vzz_1e21_V_per_m2": -10.9, "asymmetry": 0.48}}}, "structure": {"origin_choice": 2, "cell": {"a": 4.689, "b": 6.152, "c": 6.136}, "sites": [["Y", "2a", 0.25, 0.25, 0.108], ["Ag", "4e", 0.25, 0.5094, 0.6442], ["Sn", "2b", 0.25, 0.75, 0.2422]], "relaxed_in": "r²SCAN", "starting_structure": "a calculated one from the Alexandria database"}, "ground_state": {"method": "r²SCAN", "program": "dft", "energy_above_hull_meV_per_atom": 104, "magnetic_order": "none"}, "notes_on_the_results": {"notes": ["By Löwdin's projections, Ag's d orbitals hold 9.81 electrons, and dxy + dx²−y² − (dxz + dyz)/2 − dz² is −0.02, with z along the axis of Vzz. These counts move charge from anions to cations, so they compare only between sites with like neighbours, and to about 0.03 electron. A positive imbalance makes Vzz more positive, but uneven p orbitals, which aren't counted, often outweigh it.", "At Y and Sn, a coarser mesh of k-points may change the gradient by up to a quarter, or by 0.04 × 10²¹ V/m² where it is small.", "Where the asymmetry is near 1, Vzz's sign and axis say little."]}, "run_times": {"this_property": ["r²SCAN single point with electric field gradients, 2 runs (8 atoms): 12 s (1,120 k-points) and 17 s (2,200 k-points) on 16 vCPUs (AMD EPYC).", "r²SCAN single point (8 atoms, 504 k-points): 22 s on 4 vCPUs (AMD EPYC).", "Together these used 9.2 vCPU-minutes."]}}